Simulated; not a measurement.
{"formula": "AlN", "space_group": "P6_3mc", "property": "the optical frequencies, with the atoms that move in each", "method": {"name": "lattice dynamics at Γ, starting from the crystal as relaxed in AM05", "program": "VASP 6.6.1", "run_in": "AM05", "as_run": ["VASP calculated the vibrations at Γ from displacements in AM05, for the relaxed crystal."], "in_general": "The harmonic frequencies at the zone centre of the primitive cell are calculated in the ground state's own method and magnetic order, for a metal or an insulator. They leave out the longitudinal shift, anharmonicity and the rest of the zone, so they can't show that a crystal is stable. Against 15 or more crystals' measurements, r²SCAN's and HSE06's highest frequency was typically 2 or 3% off, more if soft. Our DFT code gives the force constants, or VASP the forces on displaced atoms, from which our own scripts take them. The scripts impose the crystal's symmetry and the acoustic sum rule, and find the modes."}, "notes": ["VASP calculated the vibrations at Γ from displacements in AM05, for the relaxed crystal."], "structure": {"cell": {"a": 3.114, "c": 4.983}, "sites": [["Al", "2b", "1/3", "2/3", 0], ["N", "2b", "1/3", "2/3", 0.3821]], "relaxed_in": "AM05", "starting_structure": "a measured one from the Crystallography Open Database"}, "values": {"lowest_optical_vibration_at_Γ_in_cm⁻¹": 235, "highest_vibration_at_Γ_without_the_longitudinal_shift_in_cm⁻¹": 715}, "notes_on_the_results": {"notes": ["Optical vibrations at Γ in cm⁻¹, each with the element that has the largest share of its kinetic energy: 235 (×2, 71% Al), 539 (100% Al), 607 (66% N), 654 (×2, 71% N), 664 (×2, 66% N), 715 (100% N). In a polar crystal these are the transverse frequencies.", "Each element's frequency in cm⁻¹, if one of its atoms moved in every primitive cell, all in step, with the other atoms held, as a root mean square over sites and directions: Al 418 and N 573. That leaves out the forces between an atom and its own copies, the nearest 3.1 Å away, so an atom that moved alone could be far faster. The root mean square of all the frequencies at Γ, with the three acoustic ones as zero, is 501 cm⁻¹."]}, "run_times": {"this_calculation": ["VASP, AM05 forces in one displaced cell for Γ phonons, 4 runs (4 atoms, 320 k-points): 16 to 24 s each on 16 vCPUs (AMD EPYC), summing to 81 s."]}}